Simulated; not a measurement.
{"formula": "CaCuPdF6", "space_group": "P4_2nm", "property": "refractive index and optical absorption", "method": {"name": "r²SCAN by independent particles, moved to HSE06's gap, without excitons, local fields, phonons or spin–orbit coupling", "program": "dft", "known_error": "We have no test on magnets, and in our tests on 54 other crystals with direct gaps over 1.2 eV, it missed the refractive index measured below the gap by 3% on average."}, "notes": ["The onsets share the error of HSE06's gap. In our tests on 44 magnetic insulators of 3d metals, HSE06 missed the measured gap, mostly an edge of absorption, by 0.7 eV on average, and was usually too wide.", "Coordinates of k are in the reciprocal axes of the conventional cell.", "The remaining notes are on the crystal's structure and ground state.", "r²SCAN can choose the wrong magnetic order, or give one to a crystal that really has none."], "caution": "Some of these results are doubtful; see the notes after them.", "values": {"refractive_index_at_long_wavelengths": 1.61, "electronic_permittivity": 2.59, "refractive_index_at_589_nm": 1.65, "refractive_index_at_589_nm_by_polarisation": {"across c": 1.64, "along c": 1.66}, "birefringence_at_long_wavelengths": 0.017, "birefringence_at_589_nm": 0.015, "abbe_number": 21, "onset_of_direct_absorption_at_1_per_μm_eV": 3.59, "onset_above_band_gap_eV": 0.05, "onset_of_direct_absorption_at_10_per_μm_eV": 3.63, "direct_absorption_at_589_nm_per_μm": 0, "efficiency_of_an_ideal_solar_cell_0.5_μm_thick_by_direct_absorption_percent": 0.8}, "structure": {"cell": {"a": 4.909, "c": 10.131}, "sites": [["Ca", "2a", 0, 0, 0], ["Cu", "2a", 0, 0, 0.3339], ["Pd", "2a", 0, 0, 0.6705], ["F", "4c", 0.1837, 0.1837, 0.4971], ["F", "4c", 0.1936, 0.1936, 0.1778], ["F", "4c", 0.2228, 0.2228, 0.8312]], "relaxed_in": "r²SCAN", "starting_structure": "a calculated one from the Alexandria database"}, "ground_state": {"method": "r²SCAN", "program": "dft", "energy_above_hull_meV_per_atom": 73, "magnetic_order": "antiferromagnetic"}, "notes_on_the_results": {"notes": ["Every transition is moved up by 2.64 eV, which makes the least direct gap 3.59 eV, as in HSE06. The band gap in HSE06 is 3.54 eV, and without phonons nothing is absorbed between the two.", "The transition across r²SCAN's least direct gap, at a point near k = (0.33, 0.33, 0.46), is weak: its Kane energy 2|p|²/m is 0.01 eV, as a mean over polarisations (0.02 across c and 0.00 along c). No transition at that point up to 3.0 eV higher has a mean Kane energy of 1 eV. But absorption is strong just above that gap, so the transition across the least direct gap doesn't describe the edge.", "Some polarisation reaches 1 per μm at 3.59 eV, and at 3.68 eV all of them do, a spread of 0.09 eV. By axis, it is first reached at 3.59 eV across c and 3.68 eV along c.", "Up to 11 eV, the mean ε₂, smoothed by 0.1 eV, has 6 peaks, of which the lowest in energy and the most prominent are 0.80 at 3.7 eV, 1.5 at 4.5 eV, 0.78 at 6.4 eV and 1.7 at 8.7 eV.", "The shift exceeds the gap that it corrects, so the strength of the absorption near the edge is uncertain. Where that absorption is strong, the index is uncertain too, even at long wavelengths. In a magnet one shift for all transitions is crude, and those within an ion's own shell, which colour many such crystals, are missing.", "The remaining notes are on the crystal's structure and ground state.", "Without a U, the gap in r²SCAN of a compound with moments on an open d shell can be several times too narrow."]}, "run_times": {"this_property": ["HSE06 single point with band energies (18 atoms, 36 k-points, bands at 5 k-points, spin-polarised): 67 s on 16 vCPUs (AMD EPYC).", "r²SCAN single point with independent-particle optics (18 atoms, 192 k-points, 48-point k-mesh for the optics, 163 bands, k·p interpolation between the k-points, spin-polarised): 67 s on 16 vCPUs (AMD EPYC).", "r²SCAN single point with independent-particle optics (18 atoms, 192 k-points, 1 k-point for the optics, 44 empty bands, spin-polarised): 61 s on 16 vCPUs (AMD EPYC).", "Together these used 52 vCPU-minutes."]}}